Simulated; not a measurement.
{"series": "ZrO2 with 4 Gd on cation sites and 2 anion vacancies, in a cell of 32 formula units, as a (001) film", "what_changes": "the strain", "about": "These values are gathered from the members' own records, and the series may have further members that aren't given here. A pair of members is compared in the methods that have both. The methods disagree on it if two put it in opposite orders, each by more than any stated margin, and it's otherwise too close to tell if one is within that margin. Signs are counted likewise. A percentage is null where the mean size is within the margin. Agreement between methods doesn't show that they're right.", "quantities": [{"quantity": "the monoclinic (P2₁/c) phase's energy over that of the polar phase in the film's named orientation, in meV per formula unit", "methods_and_checks": ["DFT, from structures that the learned potential PET-MAD proposed. Each semilocal functional has its own relaxations, and any other method is a single point on those of r²SCAN+rVV10. A film is a bulk cell, strained from its own composition's stress-free polar phase. This phase takes its lowest orientation on that plane in r²SCAN+rVV10, while the polar one that it's set against isn't turned. The other methods mostly keep that orientation, which needn't be their lowest. The nearest checks against measurements follow, for r²SCAN+rVV10. The tetragonal phase's energy over the monoclinic's at 0 K, against the heats of that change in hot HfO2 and ZrO2: 28% too high on 2 values (mark 30%); the change is 98% off. This missed our marks. Whether the dopants with which one lab found a high remanent polarisation (Y, La, Sr, Ba, Nd, Sm and Er) favour polar over monoclinic HfO2, at 6.25%, more than those with a low one (Al, Ga, In, Mg, Co and Ni): 42 of 42 pairs go the right way. This met our marks. The order within either group wasn't tested. Which way HfO2's phases move with more Y, Sr, Ba, Mg or Ce, against experiment: 5 of 6 go the right way. This met our marks. The wrong one is Mg's."], "members": [{"member": "-2%", "note": "No value, as the polar phase relaxed to a structure nearer to the tetragonal phase."}, {"member": "0%", "note": "Its own record lists a doubt. Of two searches for the stress-free polar phase, before any neutral vacancy was added, the less distorted cell was kept, which lay 16% of the way to another phase or variant. The other, at 45%, was 22 meV per formula unit lower in r²SCAN+rVV10.", "r²SCAN+rVV10": -19.7, "r²SCAN": -30.6, "PBEsol": -32.3, "LDA": -21.8, "HSE06": -39.5}, {"member": "2%", "note": "Its own record lists a doubt. Of two searches for the stress-free polar phase, before any neutral vacancy was added, the less distorted cell was kept, which lay 16% of the way to another phase or variant. The other, at 45%, was 22 meV per formula unit lower in r²SCAN+rVV10.", "r²SCAN+rVV10": -54.3, "r²SCAN": -66.8, "PBEsol": -67.2, "LDA": -57.0, "HSE06": -80.1}], "agreement": {"margin": 2.0, "all methods": {"on_each_member's_sign": {"agree": 2, "disagree": 0}, "on_each_pair's_order": {"agree": 1, "disagree": 0}}, "r²SCAN against r²SCAN+rVV10": {"on_each_member's_sign": {"agree": 2, "disagree": 0}, "on_each_pair's_order": {"agree": 1, "disagree": 0}, "mean_difference": -11.7, "mean_absolute_difference_as_percent_of_the_mean_size": 31.6, "mean_absolute_difference_in_changes_between_members_as_percent_of_their_mean_size": 4.6}, "PBEsol against r²SCAN+rVV10": {"on_each_member's_sign": {"agree": 2, "disagree": 0}, "on_each_pair's_order": {"agree": 1, "disagree": 0}, "mean_difference": -12.8, "mean_absolute_difference_as_percent_of_the_mean_size": 34.5, "mean_absolute_difference_in_changes_between_members_as_percent_of_their_mean_size": 0.9}, "LDA against r²SCAN+rVV10": {"on_each_member's_sign": {"agree": 2, "disagree": 0}, "on_each_pair's_order": {"agree": 1, "disagree": 0}, "mean_difference": -2.4, "mean_absolute_difference_as_percent_of_the_mean_size": 6.5, "mean_absolute_difference_in_changes_between_members_as_percent_of_their_mean_size": 1.7}, "HSE06 against r²SCAN+rVV10": {"on_each_member's_sign": {"agree": 2, "disagree": 0}, "on_each_pair's_order": {"agree": 1, "disagree": 0}, "mean_difference": -22.8, "mean_absolute_difference_as_percent_of_the_mean_size": 61.6, "mean_absolute_difference_in_changes_between_members_as_percent_of_their_mean_size": 17.3}}}, {"quantity": "the tetragonal (P4₂/nmc) phase's energy over that of the polar phase in the film's named orientation, in meV per formula unit", "methods_and_checks": ["DFT, from structures that the learned potential PET-MAD proposed. Each semilocal functional has its own relaxations, and any other method is a single point on those of r²SCAN+rVV10. A film is a bulk cell, strained from its own composition's stress-free polar phase. This phase takes its lowest orientation on that plane in r²SCAN+rVV10, while the polar one that it's set against isn't turned. The other methods mostly keep that orientation, which needn't be their lowest. The nearest checks against measurements follow, for r²SCAN+rVV10. The tetragonal phase's energy over the monoclinic's at 0 K, against the heats of that change in hot HfO2 and ZrO2: 28% too high on 2 values (mark 30%); the change is 98% off. This missed our marks. Whether the dopants with which one lab found a high remanent polarisation (Y, La, Sr, Ba, Nd, Sm and Er) favour polar over monoclinic HfO2, at 6.25%, more than those with a low one (Al, Ga, In, Mg, Co and Ni): 42 of 42 pairs go the right way. This met our marks. The order within either group wasn't tested. Which way HfO2's phases move with more Y, Sr, Ba, Mg or Ce, against experiment: 5 of 6 go the right way. This met our marks. The wrong one is Mg's."], "members": [{"member": "-2%", "note": "No value, as the polar phase relaxed to a structure nearer to the tetragonal phase."}, {"member": "0%", "note": "Its own record lists a doubt. Of two searches for the stress-free polar phase, before any neutral vacancy was added, the less distorted cell was kept, which lay 16% of the way to another phase or variant. The other, at 45%, was 22 meV per formula unit lower in r²SCAN+rVV10. The cell that is listed as tetragonal is so only on average. It has distorted with the cell's own period, and only 48% of the Hf and Zr that could have eight bonds keep them. An undistorted tetragonal phase would lie higher.", "r²SCAN": -23.1, "PBEsol": -25.2, "LDA": -43.3, "HSE06": -21.4}, {"member": "2%", "note": "Its own record lists a doubt. Of two searches for the stress-free polar phase, before any neutral vacancy was added, the less distorted cell was kept, which lay 16% of the way to another phase or variant. The other, at 45%, was 22 meV per formula unit lower in r²SCAN+rVV10. The cell that is listed as tetragonal is so only on average. It has distorted with the cell's own period, and only 14% of the Hf and Zr that could have eight bonds keep them. An undistorted tetragonal phase would lie higher.", "r²SCAN+rVV10": -22.2, "r²SCAN": -30.1, "PBEsol": -29.4, "LDA": -22.8, "HSE06": -31.3}]}, {"quantity": "the best-oriented polar phase's energy over that of the polar phase in the film's named orientation, in meV per formula unit", "methods_and_checks": ["DFT, from structures that the learned potential PET-MAD proposed. Each semilocal functional has its own relaxations, and any other method is a single point on those of r²SCAN+rVV10. A film is a bulk cell, strained from its own composition's stress-free polar phase. This phase takes its lowest orientation on that plane in r²SCAN+rVV10, while the polar one that it's set against isn't turned. The other methods mostly keep that orientation, which needn't be their lowest. The nearest checks against measurements follow, for r²SCAN+rVV10. The tetragonal phase's energy over the monoclinic's at 0 K, against the heats of that change in hot HfO2 and ZrO2: 28% too high on 2 values (mark 30%); the change is 98% off. This missed our marks. Whether the dopants with which one lab found a high remanent polarisation (Y, La, Sr, Ba, Nd, Sm and Er) favour polar over monoclinic HfO2, at 6.25%, more than those with a low one (Al, Ga, In, Mg, Co and Ni): 42 of 42 pairs go the right way. This met our marks. The order within either group wasn't tested. Which way HfO2's phases move with more Y, Sr, Ba, Mg or Ce, against experiment: 5 of 6 go the right way. This met our marks. The wrong one is Mg's."], "members": [{"member": "-2%", "note": "No value, as the polar phase relaxed to a structure nearer to the tetragonal phase."}, {"member": "0%", "note": "Its own record lists a doubt. Of two searches for the stress-free polar phase, before any neutral vacancy was added, the less distorted cell was kept, which lay 16% of the way to another phase or variant. The other, at 45%, was 22 meV per formula unit lower in r²SCAN+rVV10.", "r²SCAN+rVV10": 0.0, "r²SCAN": 0.0, "PBEsol": 0.0, "LDA": 0.0, "HSE06": 0.0}, {"member": "2%", "note": "Its own record lists a doubt. Of two searches for the stress-free polar phase, before any neutral vacancy was added, the less distorted cell was kept, which lay 16% of the way to another phase or variant. The other, at 45%, was 22 meV per formula unit lower in r²SCAN+rVV10.", "r²SCAN+rVV10": -16.8, "r²SCAN": -16.5, "PBEsol": -15.7, "LDA": -15.9, "HSE06": -16.8}], "agreement": {"margin": 2.0, "all methods": {"on_each_member's_sign": {"agree": 1, "disagree": 0, "too_close_to_tell": 1}, "on_each_pair's_order": {"agree": 1, "disagree": 0}}, "r²SCAN against r²SCAN+rVV10": {"on_each_member's_sign": {"agree": 1, "disagree": 0, "too_close_to_tell": 1}, "on_each_pair's_order": {"agree": 1, "disagree": 0}, "mean_difference": 0.15, "mean_absolute_difference_as_percent_of_the_mean_size": 1.8, "mean_absolute_difference_in_changes_between_members_as_percent_of_their_mean_size": 1.8}, "PBEsol against r²SCAN+rVV10": {"on_each_member's_sign": {"agree": 1, "disagree": 0, "too_close_to_tell": 1}, "on_each_pair's_order": {"agree": 1, "disagree": 0}, "mean_difference": 0.55, "mean_absolute_difference_as_percent_of_the_mean_size": 6.5, "mean_absolute_difference_in_changes_between_members_as_percent_of_their_mean_size": 6.5}, "LDA against r²SCAN+rVV10": {"on_each_member's_sign": {"agree": 1, "disagree": 0, "too_close_to_tell": 1}, "on_each_pair's_order": {"agree": 1, "disagree": 0}, "mean_difference": 0.45, "mean_absolute_difference_as_percent_of_the_mean_size": 5.4, "mean_absolute_difference_in_changes_between_members_as_percent_of_their_mean_size": 5.4}, "HSE06 against r²SCAN+rVV10": {"on_each_member's_sign": {"agree": 1, "disagree": 0, "too_close_to_tell": 1}, "on_each_pair's_order": {"agree": 1, "disagree": 0}, "mean_difference": 0.0, "mean_absolute_difference_as_percent_of_the_mean_size": 0.0, "mean_absolute_difference_in_changes_between_members_as_percent_of_their_mean_size": 0.0}}}, {"quantity": "the polar phase's gap, in eV", "methods_and_checks": ["DFT, from structures that the learned potential PET-MAD proposed. Each semilocal functional has its own relaxations, and any other method is a single point on those of r²SCAN+rVV10. A film is a bulk cell, strained from its own composition's stress-free polar phase. The gap counts a defect's level. The nearest checks against measurements follow. The HSE06 gap, against a film of Hf0.5Zr0.5O2: 6% too high on 1 value (mark 10%). This met our marks."], "members": [{"member": "-2%", "note": "No value, as the polar phase relaxed to a structure nearer to the tetragonal phase."}, {"member": "0%", "note": "Its own record lists a doubt. Of two searches for the stress-free polar phase, before any neutral vacancy was added, the less distorted cell was kept, which lay 16% of the way to another phase or variant. The other, at 45%, was 22 meV per formula unit lower in r²SCAN+rVV10.", "r²SCAN+rVV10": 3.91, "r²SCAN": 3.97, "PBEsol": 3.49, "LDA": 3.49, "HSE06": 5.01}, {"member": "2%", "note": "Its own record lists a doubt. Of two searches for the stress-free polar phase, before any neutral vacancy was added, the less distorted cell was kept, which lay 16% of the way to another phase or variant. The other, at 45%, was 22 meV per formula unit lower in r²SCAN+rVV10.", "r²SCAN+rVV10": 3.87, "r²SCAN": 3.95, "PBEsol": 3.47, "LDA": 3.42, "HSE06": 4.97}], "agreement": {"margin": 0.03, "all methods": {"on_each_member's_sign": {"agree": 2, "disagree": 0}, "on_each_pair's_order": {"agree": 0, "disagree": 0, "too_close_to_tell": 1}}, "r²SCAN against r²SCAN+rVV10": {"on_each_member's_sign": {"agree": 2, "disagree": 0}, "on_each_pair's_order": {"agree": 0, "disagree": 0, "too_close_to_tell": 1}, "mean_difference": 0.07, "mean_absolute_difference_as_percent_of_the_mean_size": 1.8, "mean_absolute_difference_in_changes_between_members_as_percent_of_their_mean_size": 50.0}, "PBEsol against r²SCAN+rVV10": {"on_each_member's_sign": {"agree": 2, "disagree": 0}, "on_each_pair's_order": {"agree": 0, "disagree": 0, "too_close_to_tell": 1}, "mean_difference": -0.41, "mean_absolute_difference_as_percent_of_the_mean_size": 10.5, "mean_absolute_difference_in_changes_between_members_as_percent_of_their_mean_size": 50.0}, "LDA against r²SCAN+rVV10": {"on_each_member's_sign": {"agree": 2, "disagree": 0}, "on_each_pair's_order": {"agree": 1, "disagree": 0}, "mean_difference": -0.435, "mean_absolute_difference_as_percent_of_the_mean_size": 11.2, "mean_absolute_difference_in_changes_between_members_as_percent_of_their_mean_size": 75.0}, "HSE06 against r²SCAN+rVV10": {"on_each_member's_sign": {"agree": 2, "disagree": 0}, "on_each_pair's_order": {"agree": 1, "disagree": 0}, "mean_difference": 1.1, "mean_absolute_difference_as_percent_of_the_mean_size": 28.3, "mean_absolute_difference_in_changes_between_members_as_percent_of_their_mean_size": 0.0}}}]}